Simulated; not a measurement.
{"formula": "YCo4Si2", "space_group": "P4_2/mnm", "property": "magnetocrystalline anisotropy and orbital moments", "method": {"name": "r²SCAN with spin–orbit coupling, in the projected form, by second variation, summed by tetrahedra, without the spins' canting", "program": "dft", "known_error": "On 20 ferromagnetic metals in our tests, given their measured structures and orders, it had the measured easy direction for 16 and the anisotropy constant within a factor of two for 10, but another order can reverse its sign. r²SCAN has no unique form for spins that can tilt. On 60 random magnets with small cells, in the DFT code but with smearing, older PAW data and coarser k-meshes, the spin–orbit part in its multicollinear form, which we trust less, differed from the projected form's by a median of 21%, and had the other sign for 6."}, "notes": ["The anisotropy field is 2K/M, the magnetic hardness is √(K/μ₀M²), and the bound on the energy product is for a coercivity as large as that field.", "The anisotropy is for 0 K, and includes the dipolar energy. We haven't tested the orbital moments against measurements.", "The remaining notes are on the crystal's structure and ground state.", "r²SCAN puts the magnetic metals Cr, Fe and Co too low in energy beside many of their compounds, so one that has been made can seem unstable, most of all where that element is among its competing phases.", "r²SCAN can give a metal moments that are too large, or that the real one lacks, and can choose the wrong order."], "caution": "The crystal's structure or ground state is in some doubt; see the notes after the results.", "values": {"anisotropy_constant_MJ_per_m3": 1.16, "anisotropy_energy_meV_per_magnetic_atom": 0.17, "easy_axis": "c", "direction_is_clear_of_the_k_point_error": true, "anisotropy_field_T": 4.1, "magnetic_hardness_parameter": 1.72, "bound_on_the_energy_product_kJ_per_m3": 98, "spin_magnetisation_T": 0.7, "orbital_moments_μB": {"spins along c": {"Y": -0.014, "Co": 0.081, "Si": -0.003}, "spins along a": {"Y": -0.009, "Co": 0.065, "Si": -0.002}}}, "structure": {"cell": {"a": 7.037, "c": 3.773}, "sites": [["Y", "2a", 0, 0, 0], ["Co", "8i", 0.1502, 0.5885, 0], ["Si", "4f", 0.2824, 0.2824, 0]], "relaxed_in": "r²SCAN", "starting_structure": "a calculated one from the Alexandria database"}, "ground_state": {"method": "r²SCAN", "program": "dft", "energy_above_hull_meV_per_atom": 122, "magnetic_order": "ferromagnetic", "kind_of_order_is_decided_in_this_method": false}, "notes_on_the_results": {"notes": ["Spin–orbit coupling is added to the collinear state by second variation. In r²SCAN the spin moments within atomic spheres are Y −0.04, Co 1.56, Si −0.03 μB.", "The easy axis is c. Spins at right angles to it, along a, cost 0.169 meV per magnetic atom more, so K = 1.16 MJ/m³, to within about 0.02 from the k-points and how they are summed.", "In meV per magnetic atom, the energy along a less that along c is made of +0.156 from spin–orbit coupling in second variation with smearing, +0.007 from removing the smearing and +0.005 from the dipolar fields between the atoms (without a sample's shape). Half the change in each element's spin–orbit energy is Y +0.008, Co +0.147, Si +0.000. That splits what two elements cause together equally between them, and would add up to the first part if second order were exact.", "Orbital moments are means over a site's atoms, projected on orthogonalised (Löwdin) atomic orbitals, in second variation, and positive where parallel to the atom's spin.", "The dipolar part is summed over the spin density of the run without spin–orbit coupling. It leaves out each atom's field on itself, taking an atom to be all the points that lie nearest to it. With touching spheres as the atoms, it would be +0.006 meV per magnetic atom, in place of +0.005.", "In its projected form, r²SCAN sees the spin density only along the direction that is being tested, so a tilt of the spins away from that direction has no exchange field. Symmetry lets the spins cant when they lie along some of these directions. The projected form leaves out the energy of that canting, which can exceed the whole anisotropy, and reverse its sign.", "The finest k-mesh has 2,000 points. The directions' energies are summed on it by tetrahedra, which have no smearing but converge more slowly with the k-mesh. The density, the spin and orbital moments and the elements' shares have a Gaussian smearing of 0.1 eV. The PAW data and the cutoff, of 561 eV, are the defaults of the DFT code.", "The remaining notes are on the crystal's structure and ground state.", "The magnetic order is undecided, since the lowest states are too close to rank with confidence."]}, "run_times": {"this_property": ["r²SCAN single point (14 atoms, 250 k-points, spin-polarised): 41 s on 4 vCPUs (Intel Xeon).", "NumPy and SciPy, dipolar sum over the spin density: 9 s on 4 vCPUs (Intel Xeon).", "r²SCAN single point with force-theorem magnetic anisotropy, continued from the converged state (14 atoms, 250 k-points, 2,000-point k-mesh for the non-self-consistent bands, spin-polarised): 5.8 min on 4 vCPUs (Intel Xeon).", "Together these used 27 vCPU-minutes."]}}